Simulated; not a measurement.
{"material": "amorphous Al₅₇Sr₄₃ oxide", "family": "amorphous high-κ oxides", "design": {"base": "Al", "second": "Sr", "second_percent": 43, "third": null, "third_percent": 0, "fourth": null, "fourth_percent": 0, "nitrogen": 0}, "nominal_atomic_percent": {"Al": 24.95, "O": 56.24, "Sr": 18.82}, "method": "One cell of this glass, which learned potentials quenched from the melt and DFT then relaxed. One cell's values scatter about the glass's. Springs kept the hot anions from pairing. So fast a quench leaves more disorder than a real glass has, and the composition may really crystallise or unmix. VASP then calculated the cells in r²SCAN+rVV10 at one k-point, without spin. A learned potential proposes how the ions follow a strain or a field, and directions in which it slides are pinned. That can leave one cell's modulus a fifth too high. The moduli are Voigt's averages, an upper bound. Neighbours are counted within 1.32 times the cation's usual distance to its three nearest anions, and their means are over the cations. The mean bond length averages each kind of bond's median. The formation energy is from the elements' crystals and molecules, with no correction. The electrons' responses are plain r²SCAN's. The spectrum is of independent electrons on a finer mesh, with the empty bands raised by HSE06's shift. Tauc's line is fitted where α is 30,000 to 200,000 per cm, and no gap is given where it ends well below the cells' lowest transitions. The index is at 633 nm, from ε∞ in a finite field, with that spectrum's dispersion.", "check_against_measurements": {"summary": "Against measurements on dense films and bulk glasses of oxides and oxynitrides, this method's mean error, and its root-mean-square error in a change, were: density 1% low and 5% (45 cases); Young's modulus 18% low and 21% (29 cases); index 1% high and 3% (34 cases); dielectric constant κ 3% low and 37% (76 cases); Tauc gap 13% low and 23% (31 cases, and 1 with no value). Over amorphous materials of all sorts, they were 1% high and 2% for 50 bond lengths, and 1% high and 13% for 53 coordination numbers. No formation energy or thermal conductivity was compared.", "properties": {"density": {"bar": "met", "least_change_taken_as_resolved": "12%"}, "Young's modulus": {"bar": "missed, with an error in a change of 21% (23% among films), against a bar of 11% and 64% for predicting no change", "least_change_taken_as_resolved": "26%"}, "refractive index": {"bar": "missed, with an error in a change of 4.1% among films, against a bar of 3.5% and 19% for predicting no change", "least_change_taken_as_resolved": "7%"}, "dielectric constant κ": {"bar": "missed, with an error in a change of 37% (45% among films), against a bar of 15% and 90% for predicting no change", "least_change_taken_as_resolved": "57%"}, "Tauc gap": {"bar": "missed, with an error in a change of 23%, against a bar of 9% and 39% for predicting no change", "least_change_taken_as_resolved": "26%"}, "mean bond length": {"bar": "missed, with an error in a change of 2.7% among films, against a bar of 2% and 22% for predicting no change", "least_change_taken_as_resolved": "4%"}, "mean coordination number": {"bar": "missed, with an error in a change of 13% (15% among films), against a bar of 10% and 69% for predicting no change", "least_change_taken_as_resolved": "17%"}}}, "atoms_in_the_cell": {"Al": 24, "O": 55, "Sr": 19}, "density_g_per_cm3": 3.705, "youngs_modulus_gpa": 88.617, "mean_coordination": 5.047, "mean_bond_length_angstrom": 2.213, "formation_energy_ev_per_atom": -3.241, "static_dielectric_constant": 9.516, "refractive_index": 1.698, "tauc_gap_ev": 4.773, "bulk_modulus_gpa": 71.946, "shear_modulus_gpa": 34.222, "electronic_dielectric_constant": 2.825, "hse06_gap_between_levels_at_gamma_ev": 4.81, "failures": [], "structure_from_the_learned_potential": {"cubic_cell_side_angstrom": 11.296, "positions_angstrom": {"Al": [[9.19, 7.841, 6.106], [4.663, 8.069, 10.196], [10.286, 9.884, 0.627], [4.028, 0.065, 2.903], [9.654, 7.043, 1.376], [2.092, 1.741, 9.825], [9.906, 9.315, 3.456], [0.983, 8.605, 6.721], [10.595, 1.365, 10.616], [1.417, 0.117, 1.075], [7.803, 2.105, 7.751], [0.293, 3.034, 4.702], [5.922, 2.638, 2.74], [6.696, 8.607, 8.099], [8.186, 0.011, 9.704], [3.008, 6.555, 1.037], [5.643, 5.192, 4.801], [4.965, 8.696, 1.914], [6.757, 2.691, 10.926], [6.154, 2.317, 5.675], [3.797, 3.994, 10.543], [9.253, 4.489, 10.722], [4.628, 2.727, 8.126], [7.451, 7.656, 3.596]], "O": [[2.153, 3.316, 10.604], [7.075, 2.838, 1.449], [6.124, 8.722, 3.25], [1.791, 7.84, 5.349], [0.054, 1.205, 0.951], [4.888, 10.42, 1.659], [3.686, 7.641, 2.38], [10.36, 3.667, 3.584], [4.281, 9.656, 9.506], [4.439, 1.743, 2.732], [4.076, 4.298, 8.755], [5.472, 4.279, 3.287], [2.333, 11.071, 2.5], [7.18, 0.913, 10.806], [9.795, 2.844, 11.048], [0.424, 1.48, 9.253], [1.562, 6.061, 1.887], [9.722, 11.03, 10.658], [8.07, 7.642, 7.46], [1.196, 7.585, 8.163], [5.605, 7.99, 0.435], [6.884, 6.368, 4.559], [4.008, 5.237, 0.46], [11.187, 10.12, 4.214], [4.116, 5.73, 5.386], [11.142, 1.805, 5.852], [2.355, 0.41, 10.946], [7.484, 4.315, 10.583], [5.008, 2.806, 10.981], [9.793, 5.198, 9.24], [8.945, 1.072, 8.579], [8.663, 3.485, 7.187], [6.836, 1.918, 4.074], [10.532, 7.818, 2.707], [9.815, 6.339, 5.579], [7.064, 1.085, 6.532], [3.499, 1.513, 8.779], [4.156, 10.72, 4.549], [9.275, 10.266, 2.066], [6.352, 2.61, 8.656], [1.469, 2.456, 3.553], [7.483, 9.773, 9.284], [3.069, 7.575, 10.86], [8.569, 8.731, 4.563], [6.345, 4.052, 5.926], [9.85, 5.427, 0.798], [9.695, 8.299, 0.075], [5.825, 9.277, 6.719], [8.002, 7.189, 2.01], [1.649, 10.223, 7.109], [1.123, 4.282, 5.743], [4.505, 2.207, 6.371], [10.474, 8.836, 6.81], [0.704, 9.814, 0.713], [5.772, 7.361, 9.009]], "Sr": [[10.152, 7.456, 9.009], [1.915, 9.37, 9.757], [9.208, 1.841, 2.215], [0.415, 6.084, 4.209], [8.588, 4.451, 4.99], [6.316, 5.449, 1.182], [7.061, 5.21, 8.265], [4.749, 0.357, 10.842], [4.273, 8.115, 5.016], [6.708, 10.617, 4.897], [10.897, 3.532, 7.811], [4.068, 10.916, 7.253], [2.608, 5.761, 7.268], [3.32, 3.476, 4.408], [1.579, 0.28, 4.788], [1.53, 8.697, 2.816], [10.631, 11.279, 7.178], [7.45, 9.365, 0.549], [0.698, 3.82, 1.368]]}}, "structure_relaxed_by_dft": {"cubic_cell_side_angstrom": 11.268, "positions_angstrom": {"Al": [[9.169, 7.823, 6.109], [4.648, 8.036, 10.16], [10.258, 9.854, 0.642], [4.037, 0.084, 2.879], [9.629, 7.024, 1.388], [2.086, 1.72, 9.806], [9.882, 9.307, 3.477], [0.993, 8.585, 6.698], [10.566, 1.349, 10.599], [1.421, 0.115, 1.094], [7.769, 2.079, 7.721], [0.285, 3.006, 4.68], [5.906, 2.655, 2.708], [6.676, 8.578, 8.081], [8.164, 0.002, 9.676], [2.979, 6.547, 1.036], [5.629, 5.19, 4.804], [4.953, 8.676, 1.905], [6.733, 2.693, 10.879], [6.108, 2.306, 5.635], [3.769, 3.982, 10.52], [9.225, 4.476, 10.691], [4.609, 2.725, 8.097], [7.434, 7.635, 3.607]], "O": [[2.125, 3.303, 10.566], [7.067, 2.849, 1.427], [6.119, 8.704, 3.233], [1.796, 7.836, 5.317], [0.051, 1.195, 0.959], [4.91, 10.407, 1.644], [3.675, 7.625, 2.375], [10.319, 3.643, 3.575], [4.279, 9.621, 9.45], [4.412, 1.771, 2.71], [4.048, 4.283, 8.735], [5.488, 4.297, 3.275], [2.345, 11.023, 2.51], [7.176, 0.92, 10.782], [9.767, 2.833, 11.003], [0.424, 1.436, 9.235], [1.539, 6.052, 1.894], [9.694, 10.988, 10.635], [8.062, 7.621, 7.468], [1.216, 7.564, 8.139], [5.596, 7.966, 0.424], [6.855, 6.389, 4.618], [3.974, 5.229, 0.458], [11.156, 10.124, 4.239], [4.092, 5.72, 5.372], [11.127, 1.784, 5.842], [2.37, 0.406, 10.94], [7.458, 4.319, 10.535], [4.981, 2.801, 10.961], [9.755, 5.18, 9.198], [8.917, 1.05, 8.54], [8.642, 3.448, 7.149], [6.811, 1.908, 4.041], [10.502, 7.815, 2.717], [9.792, 6.322, 5.573], [6.999, 1.071, 6.512], [3.488, 1.503, 8.753], [4.186, 10.712, 4.527], [9.246, 10.254, 2.085], [6.329, 2.589, 8.643], [1.459, 2.435, 3.524], [7.432, 9.743, 9.275], [3.052, 7.58, 10.844], [8.551, 8.71, 4.571], [6.318, 4.034, 5.917], [9.833, 5.414, 0.788], [9.651, 8.277, 0.092], [5.832, 9.247, 6.682], [7.981, 7.142, 2.031], [1.674, 10.195, 7.088], [1.12, 4.254, 5.72], [4.463, 2.217, 6.34], [10.461, 8.811, 6.807], [0.703, 9.789, 0.728], [5.745, 7.32, 8.967]], "Sr": [[10.142, 7.436, 9.008], [1.913, 9.367, 9.724], [9.155, 1.818, 2.235], [0.419, 6.061, 4.213], [8.565, 4.437, 4.98], [6.29, 5.456, 1.142], [7.092, 5.21, 8.22], [4.757, 0.342, 10.775], [4.282, 8.097, 5.012], [6.708, 10.601, 4.848], [10.872, 3.509, 7.799], [4.101, 10.892, 7.224], [2.608, 5.739, 7.265], [3.297, 3.504, 4.36], [1.617, 0.281, 4.801], [1.526, 8.671, 2.828], [10.639, 11.243, 7.185], [7.421, 9.372, 0.564], [0.68, 3.81, 1.354]]}}, "run_times": ["melt and quench on the learned potential PET-MAD-S 1.6 (with VASP's single points, to correct its pressure), 6 runs (96 to 103 atoms): 6,381 to 8,165 s each on 4 vCPUs (AMD EPYC).", "r²SCAN+rVV10 relaxation in VASP, 6 runs (96 to 103 atoms): 229 to 1,007 s each on 16 vCPUs (AMD EPYC, Intel Xeon).", "r²SCAN response to a field in VASP, 4 runs (96 to 103 atoms): 702 to 1,500 s each on 16 vCPUs (AMD EPYC, Intel Xeon).", "r²SCAN+rVV10 force constants in VASP, 4 runs (96 to 103 atoms): 421 to 642 s each on 16 vCPUs (AMD EPYC, Intel Xeon).", "r²SCAN+rVV10 elastic constants in VASP, 5 runs (96 to 103 atoms): 750 to 1,150 s each on 16 vCPUs (AMD EPYC, Intel Xeon).", "HSE06 levels in VASP, 4 runs (96 to 103 atoms): 157 to 298 s each on 16 vCPUs (AMD EPYC, Intel Xeon).", "r²SCAN optical spectrum in VASP, 4 runs (96 to 103 atoms): 396 to 681 s each on 16 vCPUs (AMD EPYC, Intel Xeon).", "r²SCAN+rVV10 elastic constants in VASP, with no result: 767 s on 16 vCPUs (AMD EPYC)."]}